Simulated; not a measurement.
{"formula": "EuCo2Al9", "space_group": "P6/mmm", "property": "orbital make-up of the electronic states", "method": {"name": "r²SCAN, with Löwdin's projections of the states", "program": "our DFT code", "known_error": "In our tests on 61 crystals, our DFT code and VASP agreed within 0.05 eV on a centre and 1 point on a share nine times in ten, but another choice of orbitals often changes a share by 10 to 60% of itself, and typically moves a centre by 0.1 eV, or by 0.3 for an early metal's d and 0.7 for a metal's p."}, "notes": ["Our DFT code projects the states on free atoms' orbitals, made orthogonal by Löwdin's method, and our own script averages over energy, so counts and shares are approximate.", "A shell's centre is the mean energy of the middle 80% of its filled states, over all its element's atoms, and its marks are the means around their 10% and 90% points. Its count includes its share of the bonds, so a formally empty shell has one too.", "Energies are from the Fermi level, and states are counted down to −12 eV, or −17 for Eu 5d and Al 3p. A shell may have gaps between its marks, so its centre is a mean and needn't be a level. Weight in a distant band can pull a mark far out, and the centre too.", "Densities of states are of both spins, and are converged to about 5%, except beside narrow peaks and in dips. Those at the Fermi level are averaged over about 0.1 eV, so beside a steep edge they take in its tail.", "The rest of the states lies in shells that aren't named, such as most elements' outer s, or in no orbital, as between the atoms. Most metals' empty p shells aren't projected on, so their neighbours' counts and shares take in part of that weight.", "The d shell of Eu is wide enough to take in part of the neighbours' states, so its weight in the filled states and at the Fermi level can be too high.", "These states are calculated without spin–orbit coupling, which would split Eu 4f.", "The remaining notes are on the crystal's structure and ground state.", "r²SCAN puts Eu's filled 4f levels too high, which narrows the gap of a compound of divalent Eu or closes it, and its volume can be 5% too small.", "r²SCAN can choose the wrong magnetic order in a metal."], "caution": "The crystal's structure or ground state is in some doubt; see the notes after the results.", "values": {"filled_shells": {"Eu 5d": {"electrons_per_atom": 1.5, "centre_eV": -2.84, "lower_mark_eV": -6.7, "upper_mark_eV": -0.7}, "Eu 4f": {"electrons_per_atom": 6.9, "centre_eV": -0.42, "lower_mark_eV": -0.6, "upper_mark_eV": -0.3}, "Co 3d": {"electrons_per_atom": 8.1, "centre_eV": -2.17, "lower_mark_eV": -3.7, "upper_mark_eV": -1.0}, "Al 3p": {"electrons_per_atom": 2.2, "centre_eV": -3.71, "lower_mark_eV": -8.0, "upper_mark_eV": -0.9}}, "states_at_the_fermi_level_per_eV_per_atom": 0.16, "mean_states_per_eV_per_atom_in_ranges_from_the_fermi_level": {"−1.5 to 0 eV": 0.88, "−0.3 to 0 eV": 0.36, "0 to 0.3 eV": 0.13, "0 to 1.5 eV": 0.34}, "shares_at_the_fermi_level_percent": {"Al 3p": 46, "Co 3d": 19, "Eu 4f": 15, "Eu 5d": 9, "the rest": 11}, "states_at_the_fermi_level_per_eV_per_atom_of_its_element": {"Eu 5d": 0.17, "Eu 4f": 0.29, "Co 3d": 0.18, "Al 3p": 0.1}}, "structure": {"cell": {"a": 7.818, "c": 3.882}, "sites": [["Eu", "1a", 0, 0, 0], ["Co", "2c", "1/3", "2/3", 0], ["Al", "3f", 0.5, 0, 0], ["Al", "6m", 0.2141, 0.4282, 0.5]], "relaxed_in": "r²SCAN", "starting_structure": "a measured one from the Crystallography Open Database"}, "ground_state": {"method": "r²SCAN", "program": "our DFT code", "energy_above_hull_meV_per_atom": 0, "magnetic_order": "ferromagnetic", "kind_of_order_is_decided_in_this_method": false}, "notes_on_the_results": {"notes": ["Within 1.5 eV of the Fermi level the density of states, per eV and atom and averaged over about 0.1 eV, is highest (2.67) at −0.40 eV. It stays above half of that from −0.53 to −0.33 eV. Within 1.5 eV of the Fermi level it is lowest (0.12) at +0.20 eV.", "The remaining notes are on the crystal's structure and ground state.", "The magnetic order is undecided, since the lowest states are too close to rank with confidence."]}, "run_times": {"this_property": ["Our DFT code, r²SCAN single point with density of states (12 atoms, 324 k-points, 1,700-point k-mesh for the density of states, spin-polarised): 26 s on 16 vCPUs (AMD EPYC)."]}}